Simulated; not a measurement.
{"formula": "CuAlS2", "space_group": "I-42d", "property": "second-order optical susceptibility", "method": {"name": "r²SCAN perturbation theory to third order, for the electrons at low frequency with the ions held", "program": "The DFT code, with our own scripts for the figures over directions", "known_error": "In our tests on 17 crystals with gaps over 1.5 eV in r²SCAN, a main entry was typically 15% from the one measured with infrared light and at worst 3 times it, in NaNO₂, and small entries were far rougher."}, "notes": ["The response has local fields but no excitons, and keeps r²SCAN's own gap, which is about 2.3 eV on its k-mesh, though a mesh can miss the band edges.", "d is half of χ⁽²⁾, in Voigt's notation with x, y and z along a, b and c. Symmetry, and Kleinman's at low frequency, gives the entries that aren't listed, and all change sign in the inverted crystal.", "A powder's d is Kurtz and Perry's root mean square over orientations, which ignores phase matching. The largest d is a size, without its sign.", "Miller's ratio is the powder's d over the cube of the mean linear susceptibility.", "A direction in square brackets is a lattice vector's.", "The remaining notes are on the crystal's structure and ground state.", "r²SCAN puts Cu's and Ag's filled d levels too high, so such a compound's gap is typically 0.6 to 1.1 eV too narrow, and can close."], "caution": "Some of these results are doubtful; see the notes after them.", "values": {"powder_d_pm_per_V": 4.61, "largest_d_with_pump_and_harmonic_polarised_alike_pm_per_V": 6.29, "light_polarised_for_that_d": "along [221]", "d_pm_per_V": {"d14": -5.45}, "refractive_indices_for_light_polarised": {"across c": 2.457, "along c": 2.435}, "miller_ratio_pm_per_V": 0.037}, "measured": ["Measured: refractive index 2.4 (chalcopyrite)."], "structure": {"cell": {"a": 5.294, "c": 10.478}, "sites": [["Cu", "4a", 0, 0, 0], ["Al", "4b", 0, 0, 0.5], ["S", "8d", 0.2568, 0.25, 0.125]], "relaxed_in": "r²SCAN", "starting_structure": "a measured one from the Crystallography Open Database"}, "ground_state": {"method": "r²SCAN", "program": "dft", "energy_above_hull_meV_per_atom": 0, "magnetic_order": "none"}, "notes_on_the_results": {"notes": ["The k-points, the basis and the real-space grids leave an error of up to about 7% of the largest entry of χ⁽²⁾. That is the program's own bound, whose part from the k-points was 2 to 25 times the true error in our tests. Where copper's 3d shell is filled, it lies too high in r²SCAN, which tends to make the gap far too narrow, so the electrons' response may be several times too large."]}, "run_times": {"this_property": ["r²SCAN DFPT Raman tensors and χ⁽²⁾ with their ground state (8 atoms, 5×5×5 k-mesh, 6×6×6 k-mesh for the field's response in a reduced basis): 5.5 min on 16 vCPUs (Intel Xeon)."]}}